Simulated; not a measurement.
{"formula": "ScIn2S4", "space_group": "Imma", "property": "relaxed structure and formation energy", "method": {"name": "r²SCAN", "program": "dft", "known_error": "On compounds other than oxides and halides in our tests, it missed measured formation enthalpies by 0.06 eV per atom and volumes by 1.6% on average. Its competing phases and elements may have used any of our builds. Put on one zero, their energies agreed within 0.13 meV per atom in nine of ten, but about one magnetic run in fifty ended in another state."}, "notes": ["A learned potential took the relaxation's first steps, and DFT finished it. No distortion of lower symmetry was looked for, except any that an order of spins or orbitals brings, so the crystal may be unstable against one.", "The hull is built from a list of measured and predicted phases of these elements, in the same method. Most of those were relaxed by a learned potential and then loosely by DFT, which in a few left the potential's cell as it was.", "In our tests the cohesive energies of 22 transition metals missed by 0.4 eV per atom on average, and a compound carries its elements' errors in proportion.", "The states at the Fermi level are averaged over about 0.1 eV.", "A label such as In1 counts that element's sites, in the structure's order.", "The formation energy is relative to hcp Sc (ferromagnetic in r²SCAN, unlike the real metal; the moments lower that metal by about 40 meV per Sc atom), tetragonal In and orthorhombic S₈.", "Our list of phases has no other structure of this formula, so none was compared."], "structure": {"cell": {"a": 7.654, "b": 7.735, "c": 11.039}, "sites": [["Sc", "4c", 0.25, 0.25, 0.25], ["In", "4a", 0, 0, 0], ["In", "4e", 0, 0.25, 0.625], ["S", "8h", 0, 0.0209, 0.2423], ["S", "8i", 0.2356, 0.25, 0.0147]], "relaxed_in": "r²SCAN", "before_relaxation": {"source": "a calculated one from the Alexandria database", "space_group": "Imma", "cell": {"a": 7.713, "b": 7.821, "c": 11.106}, "sites": [["Sc", "4c", 0.25, 0.25, 0.25], ["In", "4a", 0, 0, 0], ["In", "4e", 0, 0.25, 0.6262], ["S", "8h", 0, 0.0242, 0.2425], ["S", "8i", 0.2343, 0.25, 0.0153]]}}, "values": {"formation_energy_eV_per_atom": -1.177, "energy_above_hull_meV_per_atom": 83, "cohesive_energy_eV_per_atom": 4.13, "band_gap_eV": 0.0, "states_at_fermi_level_per_eV_per_atom": 0.4, "unenhanced_sommerfeld_coefficient_mJ_per_K2_per_mol_of_atoms": 0.94, "density_g_per_cm3": 4.09, "volume_Å3_per_atom": 23.34, "magnetic_order": "none", "dimensions_of_bonding": 3, "is_polar": false, "nearest_neighbours_Å": {"In–S": 2.54, "Sc–S": 2.6}, "neighbours": {"Sc": "6 S (2 at 2.60 and 4 at 2.61 Å) [ScS₆ octahedron, angles 86 to 94°]", "In1": "6 S (4 at 2.65 and 2 at 2.68 Å) [InS₆ octahedron, angles 84 to 96°]", "In2": "4 S (2 at 2.54 and 2 at 2.56 Å) [InS₄ tetrahedron]", "S1": "2 In at 2.56 and 2.68 Å and 2 Sc at 2.61 Å", "S2": "3 In (1 at 2.54 and 2 at 2.65 Å) and 1 Sc at 2.60 Å"}, "shortest_distances_of_other_pairs_Å": {"Sc–Sc": 3.83, "In–In": 3.87, "Sc–In": 3.88}, "lowest_mixture_of_other_formulas": [{"formula": "In2S3", "space_group": "I4_1/amd", "share_of_atoms": 0.357, "formation_energy_eV_per_atom": -0.767, "structure_is_from": "the Materials Project"}, {"formula": "Sc2S3", "space_group": "Fddd", "share_of_atoms": 0.357, "formation_energy_eV_per_atom": -2.197, "structure_is_from": "the Materials Project"}, {"formula": "InS", "space_group": "P6_3/mmc", "share_of_atoms": 0.286, "formation_energy_eV_per_atom": -0.707, "structure_is_by_analogy": true}], "energy_above_that_mixture_meV_per_atom": 83}, "notes_on_the_results": {"notes": ["Through its 6 S, Sc shares edges with 2 Sc and 4 In, and corners with 6 In. Through its 6 S, In1 shares edges with 4 Sc and 2 In, and corners with 6 In (In–S–In 120 to 121°). Through its 4 S, In2 shares corners with 6 Sc and 6 In (In–S–In 120 to 121°).", "The InS in the mixture lies 5 meV per atom below a measured form, which is in space group Pnnm (COD 1540925).", "No lower state came from starting with parallel or opposed spins."]}, "run_times": {"relaxation_and_ground_state": ["The learned potential PET-MAD, first guess at the structure, which DFT may not use (14 atoms): 11 s on 4 vCPUs (Intel Xeon).", "r²SCAN single point, 7 runs: from 9 s (14 atoms, 3×3×3 k-mesh, spin-polarised) to 57 s (28 atoms, 64 k-points, spin-polarised, light settings) on 4 vCPUs, summing to 2.8 min.", "r²SCAN single point, 3 runs: from 5 s (14 atoms, 5×5×5 k-mesh, spin-polarised, light settings) to 16 s (28 atoms, 64 k-points, spin-polarised, light settings) on 16 vCPUs, summing to 28 s.", "r²SCAN single point (28 atoms, 64 k-points, spin-polarised, light settings): 3 s on one H100 GPU.", "r²SCAN relaxation (14 atoms, 5×5×5 k-mesh, 5 steps): 30 s on 4 vCPUs (Intel Xeon 6975P-C).", "r²SCAN single point with band energies (14 atoms, 5×5×5 k-mesh, bands at 153 k-points): 3 s on one H100 GPU.", "Together these used 21 vCPU-minutes and 6 s of an H100."]}}